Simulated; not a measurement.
{"formula": "GdCrOSe2", "space_group": "C2/m", "property": "magnetic moments under pressure", "method": {"name": "r²SCAN, from cells of slightly less and more volume with the shape and atoms relaxed, at 0 K", "program": "dft", "known_error": "In our tests of r²SCAN on three strongly magnetic metals, the net moment's fall with pressure was within 12% of the measured one in two of them, but three times too small in YFe₂, and in 29 crystals whose d ln m/d ln V was 1 or more, another meta-GGA found no magnetic order in half, and typically differed by a factor of two in the rest."}, "notes": ["The remaining notes are on the crystal's structure and ground state.", "r²SCAN can give a metal moments that are too large, or that the real one lacks, and can choose the wrong order."], "caution": "The crystal's structure or ground state is in some doubt; see the notes after the results.", "structure": {"cell": {"a": 11.612, "b": 3.782, "c": 8.149, "beta": 91.19}, "sites": [["Gd", "4i", 0.2278, 0, 0.3087], ["Cr", "2a", 0, 0, 0], ["Cr", "2d", 0, 0.5, 0.5], ["O", "4i", 0.3334, 0, 0.5581], ["Se", "4i", 0.05, 0, 0.7004], ["Se", "4i", 0.3573, 0, 0.9681]], "relaxed_in": "r²SCAN", "starting_structure": "a guess, made by putting other elements into another crystal's structure, and relaxing or resizing it with learned potentials"}, "values": {"log_moment_slope_with_log_volume": 0.15, "hydrostatic_bulk_modulus_GPa": 100}, "ground_state": {"method": "r²SCAN", "program": "dft", "energy_above_hull_meV_per_atom": 9, "magnetic_order": "antiferromagnetic"}, "notes_on_the_results": {"notes": ["With 2% less and more volume (steps of 0.02 in ln V), and the shape and atoms relaxed, in the same magnetic order, the pressure changes by +2.10 and −1.91 GPa, which is a bulk modulus of 100 GPa. Each 1% of volume changes a by 0.37%, b by 0.29% and c by 0.35%, and the angles too.", "The integral of the spin density's size, which is 2.11 μB per atom, changes by −0.29% when squeezed and by +0.30% when stretched, so d ln m/d ln V is 0.15.", "The remaining notes are on the crystal's structure and ground state.", "The ground state's bands, in r²SCAN, touch or overlap only slightly, and that functional can close a real gap."]}, "run_times": {"this_property": ["r²SCAN relaxation in a fixed cell, 7 runs (20 atoms, 264 k-points, spin-polarised): from 66 s (5 steps) to 3.8 min (3 steps) on 16 vCPUs, summing to 15 min."]}}